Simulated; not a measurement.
{"formula": "EuZnGeS4", "space_group": "Fddd", "property": "relaxed structure and ground state", "method": {"name": "r²SCANh", "program": "our DFT code", "in_general": "The crystal is relaxed with density functional theory in our DFT code, a plane-wave PAW code, using r²SCANh, a hybrid of r²SCAN with a tenth of exact exchange, with spin. DFT starts from a learned potential's guess (PET-MAD or PET-OMat) where that lies near the starting structure, and from the starting structure too where the guess goes far. A few collinear magnetic orders are tried wherever a moment survives, and the relaxation keeps the starting symmetry unless such an order lowers it. All this is at 0 K, for perfectly ordered crystals, without zero-point energy, spin–orbit coupling, a Hubbard U or long-range dispersion forces. Here r²SCAN relaxes each crystal first and searches its magnetic orders. r²SCANh then relaxes it again on a coarser k-mesh, and its energy is corrected to the usual mesh by the change that r²SCAN shows between the two. That leaves an error of about 2 meV per atom in an insulator, and up to 20 in a metal. Where both functionals give a crystal no moments and a gap of over 0.15 eV, and r²SCAN shows that the coarser mesh displaces its structure, that is corrected in the same way.", "caveats": ["With divalent europium a hybrid's gap can depend on the code. In HSE06, on the same structures of 18 such crystals, VASP's gap was 6 to about 75% narrower than that of our DFT code, with a median of 13%. The difference was mostly about 0.2 eV, so it matters most in narrow gaps. Our DFT code is probably nearer to HSE06's own result, since its all-electron and PAW gaps agreed within 3% in three such crystals, though no independent code has confirmed that.", "Its measured Zn–S and Ge–S bonds are about equally long, so Zn and Ge are probably mixed in the real crystal. Here they are ordered."]}, "notes": ["Eu's 4f electrons are in the valence. Functionals often place such levels poorly, and we haven't tested r²SCANh on them."], "caution": "Some of these results are doubtful; see the notes after them.", "structure": {"origin_choice": 2, "cell": {"a": 12.181, "b": 20.591, "c": 20.642}, "sites": [["Eu", "8a", 0.125, 0.125, 0.125], ["Eu", "8b", 0.125, 0.125, 0.625], ["Eu", "16g", 0.125, 0.125, 0.3688], ["Zn", "32h", 0.0883, 0.2946, 0.2465], ["Ge", "32h", 0.1302, 0.2601, 0.7526], ["S", "32h", 0.0092, -0.0009, 0.9122], ["S", "32h", 0.0042, 0.2508, 0.6701], ["S", "32h", 0.0138, 0.3442, 0.4994], ["S", "32h", 0.019, 0.0779, 0.7512]], "relaxed_in": "r²SCANh", "starting_structure": "a measured one from the Crystallography Open Database", "before_relaxation": {"space_group": "Fddd", "origin_choice": 2, "cell": {"a": 12.234, "b": 20.398, "c": 20.682}, "sites": [["Eu", "8a", 0.125, 0.125, 0.125], ["Eu", "8b", 0.125, 0.125, 0.625], ["Eu", "16g", 0.125, 0.125, 0.3732], ["Zn", "32h", 0.0862, 0.3041, 0.2498], ["Ge", "32h", 0.1241, 0.2625, 0.7505], ["S", "32h", 0.0007, 0, 0.9167], ["S", "32h", 0.0013, 0.2503, 0.667], ["S", "32h", 0.0044, 0.345, 0.4991], ["S", "32h", 0.0149, 0.0794, 0.7512]]}}, "values": {"volume_Å3_per_atom": 23.11, "density_g_per_cm3": 4.29, "formation_energy_eV_per_atom": -1.149, "band_gap_eV": 0.37, "least_direct_gap_eV": 0.44, "magnetic_order": "ferrimagnetic", "net_spin_moment_μB_per_formula_unit": 3.5, "largest_atomic_spin_moment_μB": 6.91}, "measured": ["Measured at 296 K: a = 12.234 Å, b = 20.398 Å and c = 20.682 Å (Chi et al., RSC Advances, 2017; COD 7227463). The relaxed volume is 0.3% larger. In the measured cell, the relaxed fractional coordinates put every atom within 0.21 Å of its measured place."], "notes_on_the_results": {"notes": ["Relaxed EuZnGeS₄: space group Fddd, 56 atoms in the primitive cell, 23.11 Å³ per atom, 4.29 g/cm³", "Neighbours: Eu1 has 8 S (4 at 3.13 and 4 at 3.14 Å). Eu2 and Eu3 have 8 S at 3.02 to 3.18 Å. Zn has 4 S (1 at 2.30, 2 at 2.31 and 1 at 2.46 Å) [ZnS₄, with angles of 94 to 129°]. Ge has 4 S (1 at 2.16, 1 at 2.19 and 2 at 2.30 Å) [GeS₄ tetrahedron, angles 92 to 121°]. S1 has 2 Zn at 2.30 and 2.31 Å (76° apart) and 2 Eu at 3.02 and 3.13 Å. S2 has 2 Ge at 2.30 Å (88° apart) and 2 Eu at 3.12 and 3.18 Å. S3 and S4 have 1 Ge at 2.16 to 2.19 Å, 1 Zn at 2.31 to 2.46 Å (Ge–S–Zn 107 to 122°) and 2 Eu at 3.06 to 3.14 Å. The shortest Zn–Zn distance is 2.83 Å, Ge–Ge 3.20 Å, Zn–Ge 3.61 Å, Eu–Ge 3.83 Å and Eu–Zn 3.89 Å.", "DFT ends in this structure both from the starting structure and from a learned potential's guess. Those two relaxations were in r²SCAN, from whose result r²SCANh went on.", "Formation energy: −1.149 eV per atom, from distorted bcc Eu (space group Cmme, antiferromagnetic in the lowest state that our search found in r²SCANh), hcp Zn (space group P6_3/mmc), Ge (space group Fd-3m) and orthorhombic S₈ (space group Fddd).", "Magnetism: undecided, since a doubled cell would be over our limit of 80 atoms, and so no order that alternates from cell to cell was tried. The results here are for the lowest order that was found without doubling the cell, which is ferrimagnetic, with a net moment of 3.50 μB per formula unit (μ₀M = 0.252 T). There too, the lowest states are too close to rank with confidence. That doubt is from r²SCAN's search. Spins are opposed in all of the Eu1–Eu3 pairs at 5.03 Å and in none of the Eu2–Eu3 pairs at 5.29 Å. The pairs that S bridges at over 140° are Eu–S–Eu at 5.98 Å (143 to 153°), half opposed. The moments within atomic spheres, whose radii are about 0.4 of each atom's shortest bond and so grow with it, are Eu1 −6.91, Eu2 6.90, Eu3 6.89 μB. r²SCAN searched the magnetic orders from 37 collinear starts, and its best with opposed spins was then relaxed in r²SCANh, as were parallel spins. In r²SCANh it lies 0.9 meV per Eu below them, which is too little to rank them. The order that can't be ranked against this one has a net moment. In r²SCAN itself, the best order with opposed spins lies 1.3 meV per Eu below parallel spins.", "r²SCANh began from r²SCAN's result, and ran on a coarser k-mesh. r²SCAN makes this crystal a metal, unlike r²SCANh, so it can't correct the energy for that mesh, which may leave it off by a few meV per atom.", "r²SCAN had relaxed the crystal to 22.83 Å³ per atom.", "The first relaxation, in r²SCAN, ended with no gap, so r²SCANh was also started from the starting structure. That start ended within 4 meV per atom of the first, which is too near to rank them on these k-meshes. The first one's result is given.", "Band gap (r²SCANh): 0.37 eV, from the top of the valence bands at Γ in the minority spin to the bottom of the conduction bands at Γ in the other. The least direct gap within one spin is 0.44 eV, at Γ. On this structure r²SCAN has no gap."]}, "run_times": {"this_calculation": ["The learned potential PET-OMat, first guess at the structure, which DFT may not use (56 atoms): 8 s on 4 vCPUs (Intel Xeon).", "Our DFT code, r²SCAN single point, 84 runs (56 atoms, spin-polarised): from 26 s (3×3×3 k-mesh, light settings) to 6.0 min (72 k-points) on 16 vCPUs, summing to 1.9 h.", "Our DFT code, r²SCAN relaxation, 2 runs (56 atoms, spin-polarised): 2.2 min (32 k-points, 6 steps) and 3.7 min (16 k-points, 5 steps) on 16 vCPUs.", "Our DFT code, r²SCAN single point, with its SCF unconverged, 4 runs (56 atoms, 3×3×3 k-mesh, spin-polarised, light settings): 9.5 to 28 min each on 16 vCPUs, summing to 63 min.", "Our DFT code, r²SCAN single point, 5 runs (56 atoms, 3×3×3 k-mesh, spin-polarised, light settings): 17 min to 2.3 h each on 32 vCPUs (AMD EPYC), summing to 3.9 h.", "Our DFT code, r²SCAN single point (56 atoms, 3×3×3 k-mesh, spin-polarised, light settings): 25 min on 16 vCPUs (AMD EPYC).", "Our DFT code, r²SCAN+U single point, 88 runs (56 atoms, spin-polarised): from 13 s (4 k-points, light settings) to 4.3 min (3×3×3 k-mesh, light settings) on 16 vCPUs, summing to 81 min.", "Our DFT code, r²SCAN+U search for the lowest filling of the orbitals, 4 runs (56 atoms, 3 k-points, spin-polarised, light settings): 73 s to 3.5 min each on 4 vCPUs, summing to 9.7 min.", "Our DFT code, r²SCANh single point, 4 runs (56 atoms, 4 k-points, spin-polarised): 71 s to 2.6 min each on 32 vCPUs, summing to 7.0 min.", "Our DFT code, PBEsol+U single point, 7 runs (56 atoms, 3 k-points, spin-polarised): 22 to 93 s each on 4 vCPUs, summing to 5.8 min.", "Our DFT code, r²SCANh single point, 6 runs (56 atoms, 4 k-points, spin-polarised): 18 to 35 min each on 32 vCPUs, summing to 2.5 h.", "Our DFT code, r²SCANh relaxation, 4 runs (56 atoms, 4 k-points, spin-polarised): from 4.2 min to 7.2 min (both of those: 7 steps) on 32 vCPUs, summing to 21 min.", "Our DFT code, PBEsol+U search for the lowest filling of the orbitals, 2 runs (56 atoms, 3 k-points, spin-polarised, light settings): 10 to 14 min each on 4 vCPUs (Intel Xeon).", "Our DFT code, r²SCAN single point with band energies, 2 runs (56 atoms, 72 k-points, spin-polarised): 8.5 min (bands at 16 k-points) and 11 min (bands at 46 k-points) on 16 vCPUs (AMD EPYC).", "Our DFT code, r²SCANh single point with band energies, 2 runs (56 atoms, 4 k-points, spin-polarised): 2.9 min (bands at 3 k-points) and 7.0 min (bands at 4 k-points) on 32 vCPUs (Intel Xeon).", "Together these used 310 vCPU-hours."]}}